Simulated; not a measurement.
{"series": "BCl*, on the clean faces of conductors", "what_changes": "the face", "about": "These values are gathered from the members' own records, and the series may have further members that aren't given here. A pair of members is compared in the methods that have both. The methods disagree on it if two put it in opposite orders, each by more than any stated margin, and it's otherwise too close to tell if one is within that margin. Signs are counted likewise. A percentage is null where the mean size is within the margin. Agreement between methods doesn't show that they're right.", "quantities": [{"quantity": "the energy of BH3(g) + HCl(g) → BCl* + 2 H2(g), in eV", "methods_and_checks": ["Plane-wave PAW DFT. rev-vdW-DF2 made the structures and vibrations, from starts that learned potentials proposed, and r²SCAN+rVV10, optB88-vdW and RPBE are single points on those structures. optB88-vdW is close kin to rev-vdW-DF2, so their agreement shows little, and RPBE has no dispersion, so it binds large fragments too weakly. A star marks what is adsorbed. Each fragment is alone in its cell on a clean face, where a film that grows is crowded and rough. Energies are electronic, with no zero-point energy unless they say so. Against 9 binding energies of H, O and small molecules on Ru, Rh and Ir, derived from measurements, the mean absolute error was 0.33 eV (29% of the mean size) in rev-vdW-DF2, 0.49 (43%) in r²SCAN+rVV10, 0.33 (29%) in optB88-vdW and 0.29 (25%) in RPBE. In rev-vdW-DF2, all of them were too strong. RPBE's error is mostly that of NH₃ and two alkanes, which it binds too weakly or not at all. In rev-vdW-DF2, 7 differences between them of over 0.2 eV (0.61 on average) were 25% off, and 100% had the right sign. So rev-vdW-DF2 missed our pass mark (0.2 eV and 25%, with differences under 50% off and 85% right in sign). Trends between faces are barely tested. No measured case had a halogen, a precursor or a large ligand, or was on Mo or a compound."], "members": [{"member": "Co(0001)", "rev-vdW-DF2": -2.18, "r²SCAN+rVV10": -1.97, "optB88-vdW": -2.11, "RPBE": -1.61}, {"member": "Cu(111)", "rev-vdW-DF2": -1.28, "r²SCAN+rVV10": -1.4, "optB88-vdW": -1.21, "RPBE": -0.83}, {"member": "Ir(111)", "rev-vdW-DF2": -3.05, "r²SCAN+rVV10": -3.22, "optB88-vdW": -2.94, "RPBE": -2.51}, {"member": "Mo(110)", "rev-vdW-DF2": -2.41, "r²SCAN+rVV10": -2.51, "optB88-vdW": -2.33, "RPBE": -1.97}, {"member": "Mo(111)", "note": "In DFT 1 of its 3 starts didn't stay whole, and the lowest of those became B* + Cl*, so this minimum may be a high and short-lived one, whose energy is no guide to how strongly the face binds it.", "rev-vdW-DF2": -2.57, "r²SCAN+rVV10": -2.73, "optB88-vdW": -2.42, "RPBE": -1.99}, {"member": "Mo(321)", "note": "In DFT 1 of its 5 starts didn't stay whole, and the lowest of those became B* + Cl*, so this minimum may be a high and short-lived one, whose energy is no guide to how strongly the face binds it.", "rev-vdW-DF2": -3.0, "r²SCAN+rVV10": -3.18, "optB88-vdW": -2.85, "RPBE": -2.37}, {"member": "Ni(111)", "rev-vdW-DF2": -2.45, "r²SCAN+rVV10": -2.37, "optB88-vdW": -2.38, "RPBE": -1.91}, {"member": "Rh(100)", "rev-vdW-DF2": -3.16, "r²SCAN+rVV10": -3.35, "optB88-vdW": -3.02, "RPBE": -2.6}, {"member": "Rh(111)", "rev-vdW-DF2": -2.86, "r²SCAN+rVV10": -3.01, "optB88-vdW": -2.76, "RPBE": -2.32}, {"member": "Rh(211)", "rev-vdW-DF2": -3.17, "r²SCAN+rVV10": -3.42, "optB88-vdW": -3.0, "RPBE": -2.43}, {"member": "Ru(0001)", "rev-vdW-DF2": -2.58, "r²SCAN+rVV10": -2.7, "optB88-vdW": -2.5, "RPBE": -2.06}, {"member": "W(110)", "rev-vdW-DF2": -2.63, "r²SCAN+rVV10": -2.8, "optB88-vdW": -2.52, "RPBE": -2.2}], "agreement": {"margin": 0.05, "all methods but RPBE": {"on_each_member's_sign": {"agree": 12, "disagree": 0}, "on_each_pair's_order": {"agree": 60, "disagree": 0, "too_close_to_tell": 6}}, "all methods": {"on_each_member's_sign": {"agree": 12, "disagree": 0}, "on_each_pair's_order": {"agree": 57, "disagree": 2, "too_close_to_tell": 7}}, "r²SCAN+rVV10 against rev-vdW-DF2": {"on_each_member's_sign": {"agree": 12, "disagree": 0}, "on_each_pair's_order": {"agree": 61, "disagree": 0, "too_close_to_tell": 5}, "mean_difference": -0.11, "mean_absolute_difference_as_percent_of_the_mean_size": 6.1, "mean_absolute_difference_in_changes_between_members_as_percent_of_their_mean_size": 22.4}, "optB88-vdW against rev-vdW-DF2": {"on_each_member's_sign": {"agree": 12, "disagree": 0}, "on_each_pair's_order": {"agree": 60, "disagree": 0, "too_close_to_tell": 6}, "mean_difference": 0.108, "mean_absolute_difference_as_percent_of_the_mean_size": 4.1, "mean_absolute_difference_in_changes_between_members_as_percent_of_their_mean_size": 7.4}, "RPBE against rev-vdW-DF2": {"on_each_member's_sign": {"agree": 12, "disagree": 0}, "on_each_pair's_order": {"agree": 58, "disagree": 1, "too_close_to_tell": 7}, "mean_difference": 0.545, "mean_absolute_difference_as_percent_of_the_mean_size": 20.9, "mean_absolute_difference_in_changes_between_members_as_percent_of_their_mean_size": 16.8}}}]}